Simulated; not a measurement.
{"formula": "Ir3Ge2", "space_group": "Cmcm", "property": "relaxed structure and formation energy", "method": {"name": "r²SCAN", "program": "our DFT code", "known_error": "On alloys and other crystals with few anions or none in our tests, it missed measured formation enthalpies by 0.05 eV per atom and volumes by 1.5% on average. Its competing phases and elements may have used one too. Put on one zero, their energies agreed within 0.13 meV per atom in nine of ten, but about one magnetic run in fifty ended in another state."}, "notes": ["A learned potential took the relaxation's first steps, and DFT finished it. No distortion of lower symmetry was looked for, except any that an order of spins or orbitals brings, so the crystal may be unstable against one.", "The values with spin–orbit coupling rest on a further run, with no atom moved. All the others leave it out. In our tests on six compounds, our DFT code and VASP differed by 0.01 eV per atom on average in the coupling's effect on the formation energy.", "The hull is built from a list of measured and predicted phases of these elements, in the same method. Most of those were relaxed by a learned potential and then loosely by DFT, which in a few left the potential's cell as it was.", "In our tests the cohesive energies of 22 transition metals missed by 0.4 eV per atom on average, and a compound carries its elements' errors in proportion.", "The states at the Fermi level are averaged over about 0.1 eV.", "A label such as Ir1 counts that element's sites, in the structure's order.", "The formation energy is relative to fcc Ir and diamond Ge.", "Our list of phases has no other structure of this formula, so none was compared."], "structure": {"cell": {"a": 3.032, "b": 12.616, "c": 7.791}, "sites": [["Ir", "4c", 0, 0.4633, 0.25], ["Ir", "8f", 0, 0.3442, 0.5642], ["Ge", "4a", 0, 0, 0], ["Ge", "4c", 0, 0.2689, 0.25]], "relaxed_in": "r²SCAN", "before_relaxation": {"source": "a calculated one from the Alexandria database", "space_group": "Cmcm", "cell": {"a": 3.055, "b": 12.751, "c": 7.863}, "sites": [["Ir", "4c", 0, 0.4629, 0.25], ["Ir", "8f", 0, 0.3442, 0.5642], ["Ge", "4a", 0, 0, 0], ["Ge", "4c", 0, 0.269, 0.25]]}}, "values": {"formation_energy_eV_per_atom": -0.186, "energy_above_hull_meV_per_atom": 82, "cohesive_energy_eV_per_atom": 6.01, "band_gap_eV": 0.0, "states_at_fermi_level_per_eV_per_atom": 0.3, "unenhanced_sommerfeld_coefficient_mJ_per_K2_per_mol_of_atoms": 0.71, "density_g_per_cm3": 16.09, "volume_Å3_per_atom": 14.9, "magnetic_order": "none", "formation_energy_with_spin_orbit_eV_per_atom": -0.157, "band_gap_with_spin_orbit_eV": 0.0, "states_at_fermi_level_with_spin_orbit_per_eV_per_atom": 0.33, "dimensions_of_bonding": 3, "is_polar": false, "nearest_neighbours_Å": {"Ir–Ge": 2.45}, "neighbours": {"Ir1": "5 Ge (1 at 2.45 and 4 at 2.51 Å) and 6 Ir (2 at 2.83, 2 at 2.87 and 2 at 3.03 Å)", "Ir2": "5 Ge (4 at 2.53 and 1 at 2.63 Å) and 7 Ir at 2.83 to 3.03 Å", "Ge1": "8 Ir (4 at 2.51 and 4 at 2.53 Å) [cube]", "Ge2": "7 Ir (1 at 2.45, 4 at 2.53 and 2 at 2.63 Å)"}, "shortest_distances_of_other_pairs_Å": {"Ge–Ge": 3.03}, "lowest_mixture_of_other_formulas": [{"formula": "IrGe", "space_group": "Pnma", "share_of_atoms": 0.8, "formation_energy_eV_per_atom": -0.335, "structure_is_from": "the Materials Project"}, {"formula": "Ir", "share_of_atoms": 0.2}], "energy_above_that_mixture_meV_per_atom": 82}, "notes_on_the_results": {"notes": ["No lower state came from starting with parallel spins.", "Its electrons could fill whole bands, but these overlap the next by at least 1.38 eV."]}, "run_times": {"relaxation_and_ground_state": ["The learned potential PET-MAD, first guess at the structure, which DFT may not use (10 atoms): 10 s on 4 vCPUs (AMD EPYC).", "Our DFT code, r²SCAN single point, 5 runs (10 atoms): from 10 s (240 k-points, light settings) to 22 s (640 k-points) on 4 vCPUs (AMD EPYC), summing to 78 s.", "Our DFT code, r²SCAN relaxation (10 atoms, 270 k-points, 6 steps): 8 s on 16 vCPUs (AMD EPYC).", "Our DFT code, r²SCAN single point with band energies (10 atoms, 375 k-points, bands at 318 k-points): 13 s on 16 vCPUs (AMD EPYC).", "Our DFT code, r²SCAN single point with density of states (10 atoms, 144 k-points, 1,152-point k-mesh for the density of states): 12 s on 16 vCPUs (AMD EPYC).", "Our DFT code, r²SCAN+SOC single point with density of states (10 atoms, 144 k-points, 1,152-point k-mesh for the density of states): 43 s on 16 vCPUs (AMD EPYC).", "Together these used 26 vCPU-minutes."]}}